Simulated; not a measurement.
{"molecule": "AlH2(SH)", "what": "The cross section and rate for the ionisation of dihydrido(sulfanyl)aluminium by electrons, with its polarisability, in the gas", "formula": "H3AlS", "ligands": {"SH": "sulfanyl"}, "about": "Each species is calculated as one molecule in vacuum, in its lowest form found. Molecules are chosen to fill series, and some have never been made.", "series": ["The ions of MH2(SH), in the gas", "The ions of Al(SH)X2, in the gas", "The ions of AlH2X, in the gas", "The ions of AlHₙ(SH), in the gas", "The ions of AlH₃₋ₙ(SH)ₙ, in the gas"], "method": {"structure": "The lowest form found of the neutral, a singlet, from starts that the learned potential OrbMol-v2 proposed. It was relaxed in ωB97X-D3(BJ), in PySCF.", "cross_section": "The binary-encounter-Bethe (BEB) model of Kim and Rudd (Phys. Rev. A 50, 3954), a formula with no fitted constant, on the binding and kinetic energies of Hartree–Fock orbitals from PySCF 2.15.1. Those are in def2-TZVP. The level with the largest share (96%) of the orbital that ωB97X-D3(BJ)'s ion lacks is moved to ωB97M-V's vertical ionisation energy, as is any that lies above that, and the others keep Hartree–Fock's energies, which are often too deep. The rates depend strongly on those levels, so they're rougher than the peak. It's the total over all the ions that a collision gives, but leaves out excitation followed by autoionisation. Orbitals of like energies are listed together. Atoms beyond Ne have that basis uncontracted, and SBKJC core potentials, after Huo and Kim (Chem. Phys. Lett. 319, 576). Ionisation from those cores is left out.", "on_G₀W₀'s_levels": "The same sum, on ωB97X-D3(BJ)'s orbitals in that basis, with their binding energies from PySCF's G₀W₀ (density-fitted, by analytic continuation), and with no level moved. Each estimates a band of the photoelectron spectrum, without spin–orbit coupling, though beyond about 20 eV a real band often breaks up into satellites. Levels that DFT puts deeper than 40 eV only keep DFT's energies, and are marked so. A level's make-up is Löwdin's, in the free atoms' orbitals.", "dipole_and_polarisability": "ωB97M-V without its VV10 term, in PySCF, with all electrons in x2c-TZVPPall and diffuse functions. The polarisability is the electronic part alone, from the dipole in small static fields."}, "checks_against_measurements": ["On 13 measured peak cross sections of main-group molecules (etchants, CO2 and halides of Si, Ga, Ge and Sn), BEB on Hartree–Fock's levels is off by a mean of 1.54 Å² (20.6%), and it misses the limits that were set beforehand (20% in values, 50% in their differences, and 85% of those with the right sign). Its mean signed error is -9.8%, and its largest is 3.71 Å². Its differences between related molecules are 38% off, and 10 of the 11 that are clearly not zero have the right sign. On those 13, BEB on G₀W₀'s levels is off by 22.7%, and misses the limits too. On 7 more (alcohols, oxides of nitrogen and C2H2), which are too few to judge, the two are off by 12.5% and 20.6%, or 16.1% and 19.5% with a rough value for SiMe4.", "The rates, and the cross sections away from the peak, aren't checked.", "On 240 measured photoelectron bands up to 20 eV, of 50 small closed-shell molecules with no metal (matched in order), G₀W₀ is off by a mean of 0.24 eV (1.6%) and at most 1.0 eV, which passes the limit of 3% that was set beforehand. On 58 measured first bands of closed shells, many with heavy atoms, G₀W₀ is off by a mean of 0.15 eV (1.3%) and at most 0.5 eV, which passes the limit of 3% that was set beforehand. Radicals' aren't checked.", "On 16 measured polarisabilities (of hydrides, halides, three metallocenes and OsO4), ωB97M-V is off by a mean of 0.31 Å³ (3.6%), which passes the limit of 6% that was set beforehand, as do its trends. It had no case like this one, so this counts as unchecked."], "vertical_ionisation_energy_eV": {"ωB97M-V": 10.27, "PBE0-D3(BJ)": 10.22, "r²SCAN-D4": 10.2, "B2GP-PLYP-D3(BJ)": 10.2, "CCSD(T)": 10.31}, "Hartree–Fock_orbitals_[binding_eV,kinetic_eV,electrons]": [[10.5, 16.6, 2, "moved to the ionisation energy"], [11.6, 17.1, 2], [12.0, 13.5, 2], [14.5, 14.9, 2], [15.7, 12.5, 2], [26.0, 11.4, 2]], "BEB_cross_section_Å²": {"12 eV": 0.357, "15 eV": 1.63, "20 eV": 3.84, "30 eV": 6.36, "50 eV": 7.86, "70 eV": 7.84, "100 eV": 7.22, "200 eV": 5.29, "500 eV": 2.91, "1000 eV": 1.72}, "its_peak": {"eV": 58, "Å²": 7.94}, "BEB_rate_coefficient_for_Maxwellian_electrons_m³_per_s": {"kT = 2 eV": {"value": 2.4e-16, "with_the_methods'_highest_and_lowest_ionisation_energies": [2.4e-16, 2.5e-16]}, "kT = 3 eV": {"value": 2.1e-15, "with_the_methods'_highest_and_lowest_ionisation_energies": [2.1e-15, 2.1e-15]}, "kT = 5 eV": {"value": 1.3e-14, "with_the_methods'_highest_and_lowest_ionisation_energies": [1.3e-14, 1.3e-14]}, "kT = 10 eV": {"value": 6.5e-14, "with_the_methods'_highest_and_lowest_ionisation_energies": [6.4e-14, 6.5e-14]}}, "on_G₀W₀'s_levels": {"G₀W₀_levels_[binding_eV,kinetic_eV,electrons,make-up]": [[10.3, 16.7, 2, "91% S 3p"], [11.3, 16.8, 2, "57% S 3p, 27% H 1s"], [11.7, 14.1, 2, "55% H 1s, 26% Al 3p"], [14.0, 15.1, 2, "39% S 3p, 33% H 1s"], [15.1, 12.3, 2, "36% H 1s, 31% Al 3s"], [22.5, 11.6, 2, "69% S 3s"]], "BEB_cross_section_Å²": {"12 eV": 0.414, "15 eV": 1.78, "20 eV": 4.1, "30 eV": 6.79, "50 eV": 8.31, "70 eV": 8.24, "100 eV": 7.57, "200 eV": 5.52, "500 eV": 3.03, "1000 eV": 1.78}, "its_peak": {"eV": 57, "Å²": 8.37}, "BEB_rate_coefficient_for_Maxwellian_electrons_m³_per_s": {"kT = 2 eV": 2.6e-16, "kT = 3 eV": 2.2e-15, "kT = 5 eV": 1.4e-14, "kT = 10 eV": 6.9e-14}, "agreement": "Its first level, at 10.35 eV, is 1% above ωB97M-V's vertical ionisation energy. Its peak is 5% above that on Hartree–Fock's levels, and its rate at kT = 3 eV is 8% above theirs."}, "in_ωB97M-V": {"dipole_moment_D": 0.91, "mean_polarisability_Å³": 7.7}, "atoms_in_ωB97X-D3(BJ)_Å": "Al 0.000 0.000 0.000; H -0.101 0.143 -1.567; H -1.228 0.090 0.982; S 1.952 -0.345 0.894; H 2.599 -0.337 -0.280", "run_times": ["ωB97X-D3(BJ) relaxations of a neutral species, with its vibrations, and its single points in four functionals and with spin–orbit coupling, and its ions at that structure, its Hartree–Fock orbitals and its dipole in small fields, in PySCF (5 atoms): 90 s on 4 vCPUs (AMD EPYC).", "ωB97X-D3(BJ) single points of a neutral and its cation, with the neutral's Hartree–Fock orbitals and G0W0 levels, in PySCF (5 atoms): 18 s on 4 vCPUs (Intel Xeon)."]}